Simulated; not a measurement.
{"formula": "Ba2NbO3N", "space_group": "Cmcm", "property": "Bader charges", "method": {"name": "r²SCAN, with Bader's analysis of the density", "program": "our DFT code", "known_error": "In our tests on over 100 crystals, our DFT code's and VASP's mean charges of an element differed by 0.01 e in the median, and by about 0.3 e at most, in perchlorates, where our DFT code's match a calculation with all the electrons."}, "notes": ["A Bader charge is not an oxidation state: in a salt it's usually smaller, and in an alloy it also counts how the atoms share the space.", "Our own script averages the atoms' charges, and gives any maximum of the density on a bond between two like atoms of a non-metal or metalloid to those atoms."], "structure": {"cell": {"a": 13.376, "b": 5.87, "c": 5.829}, "sites": [["Ba", "8g", 0.1449, 0.2356, 0.25], ["Nb", "4c", 0, 0.7291, 0.25], ["O", "4a", 0, 0, 0], ["O", "8g", 0.151, 0.7602, 0.25], ["N", "4b", 0, 0.5, 0]], "relaxed_in": "r²SCAN", "starting_structure": "a calculated one from the Open Quantum Materials Database"}, "values": {"mean_charges_e": {"Ba": 1.52, "Nb": 2.64, "O": -1.37, "N": -1.58}, "mean_basin_volumes_Å3": {"Ba": 23.8, "Nb": 9.3, "O": 14.7, "N": 13.4}}, "ground_state": {"method": "r²SCAN", "program": "our DFT code", "energy_above_hull_meV_per_atom": 0, "magnetic_order": "none"}, "notes_on_the_results": {"notes": ["The remaining notes are on the crystal's structure and ground state.", "At its size, the gap in r²SCAN is typically 20 to 40% too narrow, by our tests, and can be under half the real one."]}, "run_times": {"this_property": ["Our DFT code, r²SCAN single point with Bader charges (14 atoms, 200 k-points): 29 s on 4 vCPUs (AMD EPYC)."]}}